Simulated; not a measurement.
{"material": "bilayer LiC₅N₂H₃O₄(H₂O)", "family": "bilayers of layered halides, oxides and other crystals", "design": {"layer": "LiC5N2H3O4(H2O)"}, "joint": "bilayer LiC₅N₂H₃O₄(H₂O)", "method": "Two layers in vacuum, at 0 K, with their atoms and lattice relaxed in r²SCAN+rVV10 (PAW, 500 eV, and 700 eV for the lattice). They are also pressed up to 1.2 Å closer and relaxed again, and the lower minimum is kept. Stiffnesses are those between the layers' centres of mass, with each plane of atoms free to move as a whole, and that for shear is the mean of two directions. The parted layers keep the joint's lattice. Where a crystal has two unlike gaps that alternate, only one is calculated. What is given for one layer is the bottom one's, and the top one may differ. A gap under 0.05 eV is given as 0. None is given unless r²SCAN+rVV10's runs agree in each atom's moment and in the direct gap at the zone's centre, and HSE06 keeps the atoms' spins. Nothing outside screens the layers' dipole, so a thick crystal's joint may differ. No other stacking, magnetic order or charge-density wave is sought. The band gaps weren't checked against measurements.", "check_against_measurements": {"summary": "The gap was compared with those of 43 bulk crystals (Crystallography Open Database), 36 of them with halogens outermost. On the 40 that gave a value it was 0.02 Å too wide on average, and 0.11 Å off in a change between two of them, against 1.0 Å for predicting none. Only three had gaps under 2 Å, which came out about 0.16 Å too narrow, and without them the error is 0.09 Å against 0.46. All but one had at most 8 atoms in a layer's cell, as only half of the list does. The comparison leaves out hydroxides, which are unchecked, and five layers with pnictogens outermost that had been compared earlier, one of which was 1.1 Å wider than its bulk crystal. The stiffnesses were compared with 13 crystals' each, nearly all from a bulk crystal's elastic constants or vibrations, which needn't be a bilayer's. A change in the shear stiffness was off by a factor of 2.3, against 2.7 for predicting none, and one in the normal stiffness by a factor of 2.6, which is no better than predicting none. Without that same pnictogen the factors are 1.5 and 1.9. The work of separation is unchecked.", "properties": {"gap between the layers": {"bar": "met", "least_change_taken_as_resolved": "0.35 Å"}}, "failed": {"normal stiffness": "an error in a change of 0.96 in the logarithm, against a bar of 0.25 and 0.88 for predicting no change"}}, "caution": "Some of these results are doubtful; see the notes after them.", "start": "The layers began as they lie in a measured crystal, of space group 1 (the Crystallography Open Database's entry 2200233; Lutz, Acta Crystallographica E, 2001). Their gap began at 0.37 Å. Once relaxed, they were pressed 1.2 Å closer and relaxed again, which led to the same energy, within 0.002 J/m².", "spins": "The calculation has no spin polarisation.", "k_mesh": [8, 8], "values": {"normal_stiffness_GPa_per_nm": 81.4, "breathing_mode_per_cm": 88.5, "breathing_mode_share_of_rigid_motion": 0.71, "shear_stiffness_GPa_per_nm": 20.5, "shear_modes_per_cm": [39.0, 45.6], "gap_between_outermost_nuclei_angstrom": -0.059, "nearest_atoms": "O–H", "nearest_distance_angstrom": 1.71, "work_of_separation_J_per_m2": 0.403, "rigid_pull_angstrom_and_J_per_m2": [[-0.3595, 0.0912], [-0.1795, 0.0183], [0.0005, 0.0], [0.1805, 0.0124], [0.3605, 0.0413], [0.5405, 0.0785], [0.7205, 0.1187], [0.9005, 0.1588], [1.0805, 0.1969]], "one_layer_as_it_lies_in_the_joint": {"method": "HSE06 without spin–orbit coupling", "band_gap_eV": 4.59}, "bilayer": {"method": "HSE06 without spin–orbit coupling", "band_gap_eV": 3.78}}, "structure_before_relaxing": {"lattice_angstrom": [[7.4548, 0.0, 0.0], [-2.8938, 7.2998, 0.0], [0.0, 0.0, 21.6]], "symbols": ["Li", "O", "C", "O", "O", "O", "O", "C", "H", "H", "C", "C", "C", "N", "N", "H", "H", "H", "Li", "O", "C", "O", "O", "O", "O", "C", "H", "H", "C", "C", "C", "N", "N", "H", "H", "H"], "positions_angstrom": [[0.0, 0.0, 9.987], [4.161, 5.54, 10.516], [3.125, 4.843, 10.462], [0.021, 0.403, 8.056], [1.859, 0.098, 10.567], [6.236, 1.329, 10.56], [1.943, 5.251, 10.385], [3.344, 3.337, 10.488], [-0.234, 1.148, 7.908], [0.794, 0.45, 7.838], [2.694, 1.018, 10.538], [5.056, 1.651, 10.515], [2.355, 2.418, 10.515], [4.662, 2.956, 10.484], [4.035, 0.725, 10.518], [1.474, 2.679, 10.568], [5.207, 3.536, 10.496], [1.291, 7.231, 10.615], [-0.567, 4.23, 13.135], [-0.967, 2.471, 13.663], [5.452, 1.773, 13.61], [-0.546, 4.633, 11.203], [1.292, 4.329, 13.714], [-1.786, 5.559, 13.708], [4.27, 2.181, 13.532], [5.671, 0.268, 13.635], [-0.801, 5.378, 11.055], [0.226, 4.681, 10.985], [2.127, 5.248, 13.685], [4.488, 5.882, 13.663], [1.787, 6.648, 13.662], [4.095, 7.186, 13.631], [3.468, 4.955, 13.665], [0.907, 6.91, 13.715], [0.078, 0.467, 13.644], [3.617, 4.162, 13.762]], "layer": [0, 0, 0, 0, 0, 0, 0, 0, 0, 0, 0, 0, 0, 0, 0, 0, 0, 0, 1, 1, 1, 1, 1, 1, 1, 1, 1, 1, 1, 1, 1, 1, 1, 1, 1, 1]}, "structure": {"lattice_angstrom": [[7.3971, 0.0512, 0.0], [-2.8217, 7.2337, 0.0], [0.0, 0.0, 21.6]], "symbols": ["Li", "O", "C", "O", "O", "O", "O", "C", "H", "H", "C", "C", "C", "N", "N", "H", "H", "H", "Li", "O", "C", "O", "O", "O", "O", "C", "H", "H", "C", "C", "C", "N", "N", "H", "H", "H"], "positions_angstrom": [[0.099, 0.012, 10.198], [4.104, 5.567, 10.481], [3.065, 4.876, 10.523], [0.463, 0.794, 8.348], [1.857, 0.137, 10.967], [6.191, 1.405, 10.407], [1.88, 5.28, 10.475], [3.297, 3.379, 10.618], [0.022, 1.626, 8.561], [1.343, 1.038, 8.051], [2.673, 1.064, 10.82], [5.002, 1.708, 10.526], [2.32, 2.451, 10.769], [4.601, 3.007, 10.52], [4.009, 0.773, 10.635], [1.284, 2.725, 10.896], [5.346, 3.721, 10.563], [1.484, 7.009, 10.619], [-0.549, 4.047, 13.195], [-1.056, 2.302, 13.535], [5.283, 1.682, 13.565], [-0.574, 4.55, 11.225], [1.299, 4.139, 13.597], [-1.753, 5.434, 13.701], [4.105, 2.081, 13.499], [5.514, 0.179, 13.646], [-0.876, 5.475, 11.231], [0.351, 4.638, 10.908], [2.091, 5.082, 13.647], [4.447, 5.758, 13.69], [1.722, 6.472, 13.647], [4.008, 7.053, 13.674], [3.455, 4.814, 13.681], [0.677, 6.749, 13.629], [0.107, 0.527, 13.661], [3.744, 3.809, 13.662]], "layer": [0, 0, 0, 0, 0, 0, 0, 0, 0, 0, 0, 0, 0, 0, 0, 0, 0, 0, 1, 1, 1, 1, 1, 1, 1, 1, 1, 1, 1, 1, 1, 1, 1, 1, 1, 1]}, "notes_on_the_results": {"warnings": ["The layers are polar. In r²SCAN+rVV10 their own field steps the vacuum level by 0.68 eV across one layer, and by 1.43 eV across the bilayer. Such a field shifts the levels on one side against those on the other, and so can narrow a band gap far below that of a thick crystal."]}, "run_times": ["r²SCAN+rVV10 relaxation of the lattice in the DFT code, 3 runs (36 atoms): 1,383 to 2,292 s each on 16 vCPUs (AMD EPYC).", "r²SCAN+rVV10 relaxation, with the dipole correction (36 atoms): 1,224 s on 16 vCPUs (Intel Xeon).", "r²SCAN+rVV10 relaxation, with the dipole correction, 2 runs (18 atoms): 1,427 to 1,474 s each on 8 vCPUs (Intel Xeon).", "r²SCAN+rVV10 single points, with the dipole correction, 22 runs (36 atoms): 100 to 690 s each on 16 vCPUs (AMD EPYC, Intel Xeon).", "r²SCAN+rVV10 and HSE06 band edges (18 atoms): 82 s on 32 vCPUs (Intel Xeon).", "r²SCAN+rVV10 and HSE06 band edges (36 atoms): 63 s on 60 vCPUs (AMD EPYC)."]}